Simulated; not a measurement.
{"formula": "Be4Si2O7(OH)2", "space_group": "Cmc2_1", "property": "the elastic constants, and the bulk, shear and Young's moduli", "method": {"name": "small strains, starting from the crystal as relaxed in optB88-vdW", "program": "VASP 6.6.1", "run_in": "optB88-vdW", "as_run": ["VASP strained the relaxed crystal, in optB88-vdW."], "in_general": "The cell is strained slightly along each independent direction, its atoms are relaxed, and the elastic constants are read from the stresses, in the ground state's own method and magnetic order. The moduli are Hill's means for a dense polycrystal at 0 K. They say how a perfect crystal gives at first, and nothing of when it yields or breaks. Our DFT code, VASP or ABINIT gives the forces and stresses, and our own scripts fit the constants to them. Outside our DFT code they also relax the atoms, and they correct VASP's stress for its cutoff."}, "notes": ["VASP strained the relaxed crystal, in optB88-vdW."], "values": {"bulk_modulus_in_GPa": 73, "shear_modulus_in_GPa": 76, "Young's_modulus_in_GPa": 169}, "structure": {"cell": {"a": 8.732, "b": 15.218, "c": 4.587}, "sites": [["Be", "8b", 0.1712, 0.0537, 0], ["Be", "8b", 0.1728, 0.279, 0.4951], ["H", "4a", 0, 0.1361, 0.7874], ["H", "4a", 0, 0.1974, 0.2755], ["Si", "8b", 0.1742, 0.3866, 0.9966], ["O", "4a", 0, 0.0924, 0.9436], ["O", "4a", 0, 0.2407, 0.4333], ["O", "4a", 0, 0.4192, 0.9299], ["O", "8b", 0.204, 0.29, 0.8458], ["O", "8b", 0.2055, 0.043, 0.3507], ["O", "8b", 0.2071, 0.376, 0.3468]], "relaxed_in": "optB88-vdW", "starting_structure": "a measured one from the Crystallography Open Database"}, "notes_on_the_results": {"notes": ["Elastic constants in GPa (atoms relaxed under strains of about 1%, x along a and y in the plane of a and b): C₁₁ = 210, C₁₂ = 9.4, C₁₃ = 24.1, C₂₂ = 144, C₂₃ = 13.1, C₃₃ = 230, C₄₄ = 92.3, C₅₅ = 56.5, C₆₆ = 61.4.", "A polycrystal, by Hill's mean: bulk modulus 73.5 GPa, shear modulus 75.7 GPa, Young's modulus 169 GPa, Poisson's ratio 0.12."]}, "run_times": {"this_calculation": ["The learned potential PET-OMat, finite-difference Hessian to precondition DFT's relaxation, 7 runs (34 atoms): 15 to 24 s each on 4 vCPUs (AMD EPYC), summing to 2.6 min.", "VASP, optB88-vdW relaxation in a fixed cell for the elastic constants, 7 runs (34 atoms, 64 k-points): from 3.5 min (2 steps) to 8.6 min (4 steps) on 32 vCPUs, summing to 43 min.", "Together these used 23 vCPU-hours."]}}